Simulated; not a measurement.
{"formula": "Y2Pt3Al4Ge", "space_group": "P-4m2", "property": "orbital make-up of the electronic states", "method": {"name": "r²SCAN, with Löwdin's projections of the states", "program": "our DFT code", "known_error": "In our tests on 61 crystals, our DFT code and VASP agreed within 0.05 eV on a centre and 1 point on a share nine times in ten, but another choice of orbitals often changes a share by 10 to 60% of itself, and typically moves a centre by 0.1 eV, or by 0.3 for an early metal's d and 0.7 for a metal's p."}, "notes": ["Our DFT code projects the states on free atoms' orbitals, made orthogonal by Löwdin's method, and our own script averages over energy, so counts and shares are approximate.", "A shell's centre is the mean energy of the middle 80% of its filled states, over all its element's atoms, and its marks are the means around their 10% and 90% points. Its count includes its share of the bonds, so a formally empty shell has one too.", "Energies are from the Fermi level, and states are counted down to −12 eV, or −17 for Y 4d, Al 3p, Ge 4s and Ge 4p. A shell may have gaps between its marks, so its centre is a mean and needn't be a level. Weight in a distant band can pull a mark far out, and the centre too.", "Densities of states are of both spins, and are converged to about 5%, except beside narrow peaks and in dips. Those at the Fermi level are averaged over about 0.1 eV, so beside a steep edge they take in its tail.", "The rest of the states lies in shells that aren't named, such as most elements' outer s, or in no orbital, as between the atoms. Most metals' empty p shells aren't projected on, so their neighbours' counts and shares take in part of that weight.", "The d shell of Y is wide enough to take in part of the neighbours' states, so its weight in the filled states and at the Fermi level can be too high.", "These states are calculated without spin–orbit coupling, which would split Pt 5d."], "structure": {"cell": {"a": 4.209, "c": 10.432}, "sites": [["Y", "2g", 0, 0.5, 0.2512], ["Pt", "1a", 0, 0, 0], ["Pt", "2g", 0, 0.5, 0.6318], ["Al", "1c", 0.5, 0.5, 0.5], ["Al", "1d", 0, 0, 0.5], ["Al", "2g", 0, 0.5, 0.8622], ["Ge", "1b", 0.5, 0.5, 0]], "relaxed_in": "r²SCAN", "starting_structure": "a calculated one from the Alexandria database"}, "values": {"filled_shells": {"Y 4d": {"electrons_per_atom": 2.0, "centre_eV": -2.46, "lower_mark_eV": -6.4, "upper_mark_eV": -0.2}, "Pt 5d": {"electrons_per_atom": 9.1, "centre_eV": -3.92, "lower_mark_eV": -5.3, "upper_mark_eV": -2.3}, "Al 3p": {"electrons_per_atom": 2.2, "centre_eV": -3.56, "lower_mark_eV": -7.8, "upper_mark_eV": -0.4}, "Ge 4s": {"electrons_per_atom": 1.3, "centre_eV": -9.09, "lower_mark_eV": -11.2, "upper_mark_eV": -2.3}, "Ge 4p": {"electrons_per_atom": 2.9, "centre_eV": -4.03, "lower_mark_eV": -7.3, "upper_mark_eV": -1.1}}, "states_at_the_fermi_level_per_eV_per_atom": 0.5, "mean_states_per_eV_per_atom_in_ranges_from_the_fermi_level": {"−1.5 to 0 eV": 0.47, "−0.3 to 0 eV": 0.58, "0 to 0.3 eV": 0.4, "0 to 1.5 eV": 0.34}, "shares_at_the_fermi_level_percent": {"Y 4d": 35, "Al 3p": 35, "Pt 5d": 14, "Ge 4p": 4, "Ge 4s": 1, "the rest": 12}, "states_at_the_fermi_level_per_eV_per_atom_of_its_element": {"Y 4d": 0.87, "Pt 5d": 0.23, "Al 3p": 0.43, "Ge 4s": 0.031, "Ge 4p": 0.19}}, "ground_state": {"method": "r²SCAN", "program": "our DFT code", "energy_above_hull_meV_per_atom": 85, "magnetic_order": "none"}, "notes_on_the_results": {"notes": ["Within 1.5 eV of the Fermi level the density of states, per eV and atom and averaged over about 0.1 eV, is highest (0.59) at −0.10 eV. Within 1.5 eV of the Fermi level it is lowest (0.27) at +1.20 eV."]}, "run_times": {"this_property": ["Our DFT code, r²SCAN single point with density of states (10 atoms, 324 k-points, 1,792-point k-mesh for the density of states): 20 s on 16 vCPUs (AMD EPYC)."]}}